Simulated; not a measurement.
{"formula": "NaNbSeS", "space_group": "P6_3mc", "property": "phonon spectrum", "method": {"name": "harmonic phonons by finite displacements in r²SCAN", "program": "The DFT code for the forces and phonopy 4.13 for the interpolation, with our own scripts for the force constants and sums", "known_error": "In our tests of r²SCAN on insulators without moments, the highest optical frequency at Γ, without any longitudinal shift, was typically 1.3% from the measured one (91 crystals) and the entropy at 298 K 1.2% (62), with nine in ten within about 6 and 4%, but one soft polar mode was 30% too low."}, "notes": ["The force constants are from frozen waves at 4 distinct wavevectors, on a superlattice that is at least 6 Å across.", "The LO–TO splitting is from Born charges and ε∞ found by perturbation theory with r²SCAN.", "On a superlattice under 10 Å across the displacements may be off by 5% or more, since it has few of the long waves on which they rest.", "The sums over the modes are given whether or not the crystal survives to each temperature, and leave out anharmonicity and thermal expansion.", "An instability between the calculated wavevectors could be missed, as could a weak one to a uniform strain.", "The Debye temperature is that of a Debye spectrum with the same mean frequency, and can lie far from the usual one, which rests on the sound waves.", "The dispersion's lines are in the reciprocal axes of the conventional cell, and run from Γ up to the wave that doubles the primitive cell. A point with * is interpolated, which is least sure for the lowest branches, and can make a real mode imaginary. At ζ = 0 the longitudinal modes have their shift for that direction. On a superlattice under 10 Å across, a low mode with * can be off by half or more, as one was in our test of HfVGe."], "structure": {"cell": {"a": 3.488, "c": 14.518}, "sites": [["Na", "2a", 0, 0, 0], ["Nb", "2a", 0, 0, 0.2387], ["Se", "2b", "1/3", "2/3", 0.3537], ["S", "2b", "1/3", "2/3", 0.1336]], "relaxed_in": "r²SCAN", "starting_structure": "a calculated one from the Open Quantum Materials Database"}, "values": {"has_imaginary_modes": false, "highest_frequency_cm-1": 390, "optical_frequencies_at_gamma_cm-1": [47, 47, 83, 125, 125, 142, 142, 196, 196, 203, 203, 217, 222, 273, 295, 316, 316, 316, 316, 383, 390], "frequencies_at_zone_boundary_cm-1": {"A": [31, 31, 31, 31, 56, 56, 134, 134, 134, 134, 200, 200, 200, 200, 234, 234, 288, 288, 316, 316, 316, 316, 390, 390], "M": [106, 119, 144, 144, 145, 150, 160, 160, 186, 191, 205, 211, 217, 222, 225, 231, 250, 254, 307, 308, 316, 316, 332, 333], "L": [112, 112, 144, 144, 153, 153, 155, 155, 190, 190, 206, 206, 220, 220, 229, 229, 252, 252, 308, 308, 316, 316, 332, 332]}, "dispersion_cm-1": {"(ζ, 0, 0)": {"ζ = 0": [0, 0, 0, 47, 47, 83, 125, 125, 142, 147, 196, 197, 203, 203, 217, 222, 273, 295, 316, 316, 317, 317, 383, 390], "ζ = 1/8*": [40, 44, 62, 67, 74, 81, 128, 144, 146, 156, 191, 199, 199, 205, 209, 223, 266, 275, 315, 316, 320, 320, 374, 377], "ζ = 1/4*": [75, 90, 92, 97, 112, 123, 135, 151, 173, 177, 181, 195, 206, 212, 218, 233, 255, 258, 313, 313, 323, 324, 354, 355], "ζ = 3/8*": [98, 111, 127, 132, 140, 141, 151, 158, 175, 197, 199, 203, 214, 220, 223, 234, 250, 252, 309, 310, 321, 322, 336, 337], "ζ = 1/2": [106, 119, 144, 144, 145, 150, 160, 160, 186, 191, 205, 211, 217, 222, 225, 231, 250, 254, 307, 308, 316, 316, 332, 333]}, "(ζ, ζ, 0)": {"ζ = 0": [0, 0, 0, 47, 47, 83, 125, 125, 142, 147, 196, 197, 203, 203, 217, 222, 273, 295, 316, 316, 317, 317, 383, 390], "ζ = 1/6*": [93, 104, 104, 106, 119, 132, 143, 155, 173, 179, 185, 197, 211, 216, 220, 235, 252, 253, 311, 312, 324, 324, 347, 348], "ζ = 1/4*": [130, 135, 137, 141, 147, 150, 163, 169, 182, 193, 198, 200, 221, 224, 227, 233, 243, 245, 308, 309, 322, 323, 327, 327], "ζ = 1/3*": [141, 148, 153, 153, 156, 156, 179, 179, 190, 191, 191, 203, 222, 222, 231, 231, 234, 243, 311, 311, 319, 320, 320, 320], "ζ = 1/2": [106, 119, 144, 144, 145, 150, 160, 160, 186, 191, 205, 211, 217, 222, 225, 231, 250, 254, 307, 308, 316, 316, 332, 333]}, "(0, 0, ζ)": {"ζ = 0": [0, 0, 0, 47, 47, 83, 125, 125, 142, 142, 196, 196, 203, 203, 217, 257, 274, 295, 316, 316, 317, 317, 389, 390], "ζ = 1/8*": [8, 8, 15, 46, 46, 81, 126, 126, 141, 141, 197, 197, 202, 202, 218, 254, 276, 295, 316, 316, 317, 317, 389, 390], "ζ = 1/4*": [16, 16, 29, 42, 42, 76, 128, 128, 139, 139, 197, 197, 202, 202, 222, 248, 280, 294, 317, 317, 317, 317, 389, 390], "ζ = 3/8*": [24, 24, 38, 38, 43, 67, 131, 131, 137, 137, 199, 199, 201, 201, 227, 241, 284, 291, 316, 316, 316, 316, 389, 390], "ζ = 1/2": [31, 31, 31, 31, 56, 56, 134, 134, 134, 134, 200, 200, 200, 200, 234, 234, 288, 288, 316, 316, 316, 316, 390, 390]}}, "density_of_states": {"bin_width_cm-1": 20, "percent_of_modes": [0, 0, 1, 2, 3, 5, 7, 13, 5, 10, 9, 11, 7, 1, 0, 11, 10, 2, 1, 0]}, "mean_frequency_cm-1": 213, "mean_frequency_by_element_cm-1": {"Na": 179, "Nb": 210, "Se": 178, "S": 284}, "debye_temperature_of_the_mean_frequency_K": 408, "widest_gap_cm-1": 12, "branch_groups": [{"branches": 18, "range_cm-1": [0, 295], "kinetic_energy_percent": {"Na": 33, "Se": 32, "Nb": 25, "S": 10}}, {"branches": 6, "range_cm-1": [307, 390], "kinetic_energy_percent": {"S": 70, "Nb": 26}}], "zero_point_energy_meV_per_atom": 39.5, "vibrational_free_energy_meV_per_atom": {"50 K": 39, "100 K": 37, "200 K": 23, "298 K": -1, "600 K": -115, "1000 K": -326}, "vibrational_entropy_J_per_K_mol_atoms": {"50 K": 1.6, "100 K": 7.2, "200 K": 18.9, "298 K": 27.5, "600 K": 44.1, "1000 K": 56.6}, "isochoric_heat_capacity_J_per_K_mol_atoms": {"50 K": 4.2, "100 K": 12.6, "200 K": 20.3, "298 K": 22.7, "600 K": 24.3, "1000 K": 24.7}, "isochoric_specific_heat_at_298_K_J_per_g_K": 0.399, "mean_on_site_force_constant_N_per_m": {"Na": 45, "Nb": 281, "Se": 166, "S": 162}, "rms_displacement_along_one_axis_at_298_K_Å": {"Na": 0.112, "Nb": 0.066, "Se": 0.074, "S": 0.076}, "rms_displacement_along_one_axis_at_0_K_Å": {"Na": 0.066, "Nb": 0.033, "Se": 0.038, "S": 0.046}, "rms_displacement_by_axis_at_298_K_Å": {"Na": {"c": 0.103, "perpendicular to c": 0.116}, "Nb": {"c": 0.063, "perpendicular to c": 0.067}, "Se": {"c": 0.07, "perpendicular to c": 0.076}, "S": {"c": 0.072, "perpendicular to c": 0.077}}}, "ground_state": {"method": "r²SCAN", "program": "dft", "energy_above_hull_meV_per_atom": 7, "magnetic_order": "none"}, "notes_on_the_results": {"notes": ["The optical frequencies at Γ are without the shift of the longitudinal modes, which takes none above the highest.", "The zone's boundary is listed only where a wave doubles the cell. The softest mode there has 43% of its kinetic energy on Nb, 36% on Se and 14% on S, and moves the atoms mostly perpendicular to c.", "The remaining notes are on the crystal's structure and ground state.", "At its size, the gap in r²SCAN is typically 20 to 40% too narrow, by our tests, and can be under half the real one."]}, "run_times": {"this_property": ["r²SCAN single point (8 atoms, 576 k-points): 29 s on 4 vCPUs (Intel Xeon).", "r²SCAN single point, 28 runs: from 26 s (8 atoms, 576 k-points) to 75 s (16 atoms, 288 k-points) on 16 vCPUs (Intel Xeon), summing to 23 min.", "r²SCAN DFPT permittivity and Born charges with their ground state (8 atoms, 243 k-points, further k-points of its own for the field's response): 20 s on 16 vCPUs (Intel Xeon).", "phonopy, phonon spectrum and thermal properties from given force constants (8 atoms): 3 s on 4 vCPUs (AMD EPYC).", "phonopy, phonon density of states from given force constants (8 atoms): 3 s on 4 vCPUs (AMD EPYC).", "phonopy, phonon dispersion from given force constants (8 atoms): 1 s on 4 vCPUs (AMD EPYC).", "Together these used 6.1 vCPU-hours."]}}